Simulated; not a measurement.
{"formula": "NaLi2BP2O8", "space_group": "P-1", "property": "band gap under pressure", "method": {"name": "r²SCAN, from cells of slightly less and more volume with the shape and atoms relaxed, at 0 K", "program": "dft", "known_error": "In our tests of r²SCAN on nine mostly stiff crystals without moments, the gap's dE/d ln V was on average 1.0 eV from the measured one and its dE/dP 7 meV per GPa, though a soft crystal's error per GPa can be many times that."}, "notes": ["The remaining notes are on the crystal's structure and ground state.", "The gap in r²SCAN is typically 20 to 30% too narrow, by our tests."], "structure": {"cell": {"a": 5.422, "b": 7.381, "c": 7.983, "alpha": 76.73, "beta": 70.82, "gamma": 87.43}, "sites": [["Na", "2i", 0.2458, 0.1185, 0.2435], ["Li", "2i", 0.1905, 0.4984, 0.3575], ["Li", "2i", 0.3563, 0.4683, 0.9038], ["B", "2i", 0.2489, 0.0469, 0.7339], ["P", "2i", 0.1224, 0.7731, 0.0465], ["P", "2i", 0.3543, 0.7502, 0.5542], ["O", "2i", 0.0034, 0.8622, 0.2163], ["O", "2i", 0.0867, 0.2865, 0.0161], ["O", "2i", 0.1437, 0.6243, 0.555], ["O", "2i", 0.2243, 0.9348, 0.6074], ["O", "2i", 0.3001, 0.6213, 0.0961], ["O", "2i", 0.3032, 0.9322, 0.8935], ["O", "2i", 0.4672, 0.1827, 0.649], ["O", "2i", 0.487, 0.3347, 0.3243]], "relaxed_in": "r²SCAN", "starting_structure": "a measured one from the Crystallography Open Database"}, "values": {"gap_slope_with_pressure_meV_per_GPa": 81.7, "gap_slope_with_log_volume_eV": -5.28, "least_direct_gap_slope_with_log_volume_eV": -5.28, "hydrostatic_bulk_modulus_GPa": 64.6}, "ground_state": {"method": "r²SCAN", "program": "dft", "energy_above_hull_meV_per_atom": 0, "band_gap_eV": 6.77, "magnetic_order": "none"}, "notes_on_the_results": {"notes": ["With 2% less and more volume (steps of 0.02 in ln V), and the shape and atoms relaxed, the pressure changes by +1.36 and −1.23 GPa, which is a bulk modulus of 64.6 GPa. Each 1% of volume changes a by 0.27%, b by 0.35% and c by 0.52%, and the angles too.", "The r²SCAN gap changes by +107 meV when squeezed and by −104 meV when stretched, so dE/d ln V is −5.28 eV and dE/dP is 81.7 meV per GPa.", "The gap stays direct, so the least direct gap has nearly the same slope."]}, "run_times": {"this_property": ["r²SCAN relaxation in a fixed cell, 9 runs (28 atoms, 144 k-points): from 24 s (3 steps) to 57 s (7 steps) on 16 vCPUs, summing to 6.0 min.", "r²SCAN single point with band energies, 3 runs (28 atoms, 45 k-points): from 12 s to 15 s (both of those: bands at 66 k-points) on 16 vCPUs (AMD EPYC), summing to 40 s.", "Together these used 1.8 vCPU-hours."]}}